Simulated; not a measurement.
{"formula": "Co5Ni2", "space_group": "C2/m", "property": "surface energy and work function", "of": {"face": "(1 0 0)", "terminations": ["Co, with Ni at 0.55 Å, Co at 1.10 Å and Co at 1.64 Å beneath it as cut", "Ni, with Co at 0.55 Å and Co at 1.09 Å beneath it as cut"]}, "method": {"name": "r²SCAN on a slab", "program": "dft", "known_error": "In our r²SCAN tests on four faces of Fe and Ni, work functions were 0.25 to 1.0 eV too low, and Fe's mean surface energy matched measurement; other magnets' are untested."}, "notes": ["The slab was started in the crystal's magnetic order, and no other was tried at the face.", "The surface stress is rough: in our test on one face of a metal, it went from 0.8 to 1.9 N/m with the mesh and the thickness.", "The moments are sizes, for each element's outermost atoms, however deep those lie. Each is within a sphere whose radius is about 0.4 of its atom's shortest bond, so a change in that bond at the face changes the value by that alone.", "The cut breaks 41.1 Co–Ni (2.46 to 2.49 Å), 25.7 Co–Co (2.45 to 2.47 Å) and 5.1 Ni–Ni (2.43 Å) bonds per nm², for the two new faces together.", "The slab's two sides differ, so its energy and stress are their means, and any pair of numbers is in the order of the terminations.", "The slab is bare and stoichiometric. A learned potential (PET-OMat) chose its cut and starting positions, from which r²SCAN relaxed it, with its middle held. A reconstruction may have been missed, and no other thickness was tried.", "The remaining notes are on the crystal's structure and ground state.", "r²SCAN puts the magnetic metals Cr, Fe and Co too low in energy beside many of their compounds, so one that has been made can seem unstable, most of all where that element is among its competing phases.", "r²SCAN can give a metal moments that are too large, or that the real one lacks, and can choose the wrong order."], "values": {"mean_surface_energy_J_per_m2": 2.76, "work_function_eV": [4.29, 4.47], "mean_tensile_surface_stress_averaged_over_directions_N_per_m": 2.1, "outer_atoms_move_out_from_slab_middle_A": [{"Co": -0.14}, {"Ni": -0.1}], "moment_within_spheres_of_topmost_atoms_μB": [{"Co": 2.1, "Ni": 0.8}, {"Co": 2.07, "Ni": 0.88}], "their_moment_within_spheres_in_the_crystal_μB": [{"Co": 1.92, "Ni": 0.72}, {"Co": 1.98, "Ni": 0.72}]}, "structure": {"cell": {"a": 7.764, "b": 3.535, "c": 5.5, "beta": 98.59}, "sites": [["Co", "2a", 0, 0, 0], ["Co", "4i", 0.1433, 0, 0.4281], ["Co", "4i", 0.2862, 0, 0.8569], ["Ni", "4i", 0.4287, 0, 0.2873]], "relaxed_in": "r²SCAN", "starting_structure": "a calculated one from the Alexandria database", "slab": {"atoms": 21, "thickness_A": 11.5, "surface_cell": {"a": 3.54, "b": 5.5, "gamma": 90.0}}}, "ground_state": {"method": "r²SCAN", "program": "dft", "energy_above_hull_meV_per_atom": 24, "magnetic_order": "ferromagnetic"}, "notes_on_the_results": {"notes": ["Another cut of this face gives 2.77 J/m²."]}, "run_times": {"this_property": ["The learned potential PET-OMat, first guess at the structure, which DFT may not use (7 atoms): 8 s on 4 vCPUs (Intel Xeon).", "The learned potential PET-OMat, screening and relaxations of candidate slabs, 3 runs (at most 96 atoms): from 26 s (1 face) to 2.4 min (17 faces) on 16 vCPUs (AMD EPYC), summing to 3.3 min.", "r²SCAN relaxation in a fixed cell, 4 runs (spin-polarised, cell with vacuum): from 46 s (14 atoms, 121 k-points, 5 steps) to 3.5 min (42 atoms, 42 k-points, 5 steps) on 16 vCPUs (Intel Xeon), summing to 9.6 min.", "r²SCAN single point, 8 runs (spin-polarised): from 51 s (14 atoms, 256 k-points, cell with vacuum) to 5.8 min (42 atoms, 80 k-points, cell with vacuum) on 16 vCPUs, summing to 16 min.", "Together these used 7.6 vCPU-hours.", "These runs were for 4 cuts of its faces together."]}}